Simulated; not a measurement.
{"formula": "Nd4GaSbS9", "space_group": "Aea2", "property": "electric field gradients and quadrupole couplings", "method": {"name": "r²SCAN", "program": "our DFT code", "known_error": "In our tests on 74 crystals, 83 quadrupole couplings of various elements lay typically 10% from the measured ones, and within 25% four times in five, though small ones can be far off."}, "notes": ["The gradients are for atoms at rest. Vzz is the tensor's principal value of largest size. A coupling is the size of eQVzz/h, for the isotope's tabulated quadrupole moment Q (Stone, IAEA, INDC(NDS)-0833, 2021). A site's number counts its element's sites in the structure's order.", "Spin–orbit coupling is left out, which can move the gradients at and beside Sb. In our tests it moved some heavy elements' by next to nothing, and Bi's in Bi₂Se₃ by over half.", "Any hyperfine field from the 4f moments of Nd is left out.", "The remaining notes are on the crystal's structure and ground state.", "Nd is calculated as trivalent, with its 4f electrons held in the core, so their moment and levels are left out. Its PAW file is pslibrary's, regenerated with an added f projector that was set by agreement with VASP.", "The gap in r²SCAN is usually too narrow, but the 4f levels that are left out, above all Pr's and Tb's, can really lie inside a wide gap, and make the real one narrower still.", "The ground state leaves out spin–orbit coupling, which may narrow its gap."], "caution": "Some of these results are doubtful; see the notes after them.", "structure": {"cell": {"a": 13.83, "b": 14.256, "c": 14.488}, "sites": [["Nd", "8b", 0.1001, 0.173, 0], ["Nd", "8b", 0.1043, 0.1111, 0.4479], ["Nd", "8b", 0.1822, 0.1663, 0.7171], ["Nd", "8b", 0.1857, 0.3914, 0.4892], ["Ga", "8b", 0.0924, 0.3961, 0.2268], ["Sb", "8b", 0.1138, 0.4232, 0.763], ["S", "4a", 0, 0, 0.0058], ["S", "4a", 0, 0, 0.6395], ["S", "8b", 0.0049, 0.1914, 0.8204], ["S", "8b", 0.0693, 0.2529, 0.5749], ["S", "8b", 0.0798, 0.0917, 0.251], ["S", "8b", 0.1004, 0.4097, 0.932], ["S", "8b", 0.1878, 0.3045, 0.1329], ["S", "8b", 0.1998, 0.4857, 0.3113], ["S", "8b", 0.2463, 0.2336, 0.3842], ["S", "8b", 0.2521, 0.0582, 0.5693]], "relaxed_in": "r²SCAN", "starting_structure": "a measured one from the Crystallography Open Database"}, "values": {"sites": {"Nd1": {"Vzz_1e21_V_per_m2": null}, "Nd2": {"Vzz_1e21_V_per_m2": null}, "Nd3": {"Vzz_1e21_V_per_m2": null}, "Nd4": {"Vzz_1e21_V_per_m2": null}, "Ga": {"Vzz_1e21_V_per_m2": -2.05, "asymmetry": 0.82, "isotope": "69Ga", "quadrupole_coupling_size_MHz": 8.47, "highest_NQR_line_MHz": 4.68}, "Sb": {"Vzz_1e21_V_per_m2": -26.1, "asymmetry": 0.68, "Vzz_axis": "at 41° to its shortest bond (to S)", "isotope": "121Sb", "quadrupole_coupling_size_MHz": 343, "highest_NQR_line_MHz": 95.6}, "S1": {"Vzz_1e21_V_per_m2": -3.6, "asymmetry": 0.87, "isotope": "33S", "quadrupole_coupling_size_MHz": 6.05, "highest_NQR_line_MHz": 3.38}, "S2": {"Vzz_1e21_V_per_m2": 8.76, "asymmetry": 0.85, "isotope": "33S", "quadrupole_coupling_size_MHz": 14.7, "highest_NQR_line_MHz": 8.2}, "S3": {"Vzz_1e21_V_per_m2": 9.06, "asymmetry": 0.43, "isotope": "33S", "quadrupole_coupling_size_MHz": 15.2, "highest_NQR_line_MHz": 7.84}, "S4": {"Vzz_1e21_V_per_m2": 1.36, "asymmetry": 0.99, "isotope": "33S", "quadrupole_coupling_size_MHz": 2.28, "highest_NQR_line_MHz": 1.31}, "S5": {"Vzz_1e21_V_per_m2": 11.5, "asymmetry": 0.96, "isotope": "33S", "quadrupole_coupling_size_MHz": 19.3, "highest_NQR_line_MHz": 11.0}, "S6": {"Vzz_1e21_V_per_m2": 12.8, "asymmetry": 0.12, "isotope": "33S", "quadrupole_coupling_size_MHz": 21.4, "highest_NQR_line_MHz": 10.7}, "S7": {"Vzz_1e21_V_per_m2": 9.03, "asymmetry": 0.07, "isotope": "33S", "quadrupole_coupling_size_MHz": 15.1, "highest_NQR_line_MHz": 7.58}, "S8": {"Vzz_1e21_V_per_m2": 6.05, "asymmetry": 0.86, "isotope": "33S", "quadrupole_coupling_size_MHz": 10.2, "highest_NQR_line_MHz": 5.67}, "S9": {"Vzz_1e21_V_per_m2": -1.41, "asymmetry": 0.95, "isotope": "33S", "quadrupole_coupling_size_MHz": 2.36, "highest_NQR_line_MHz": 1.34}, "S10": {"Vzz_1e21_V_per_m2": 1.25, "asymmetry": 0.89, "isotope": "33S", "quadrupole_coupling_size_MHz": 2.1, "highest_NQR_line_MHz": 1.18}}}, "ground_state": {"method": "r²SCAN", "program": "our DFT code", "energy_above_hull_meV_per_atom": 0, "magnetic_order_without_4f_moments": "none"}, "notes_on_the_results": {"notes": ["In 10²¹ V/m², Vzz comes out as −11.7 (asymmetry 0.30) at Nd1, −11.9 (asymmetry 0.06) at Nd2, −12.2 (asymmetry 0.24) at Nd3 and −10.4 (asymmetry 0.61) at Nd4. That isn't given as a value, since the 4f electrons are frozen as a round shell, which leaves out their own gradient.", "By Löwdin's projections, Sb's p orbital along the axis of Vzz holds 0.97 electrons, and the two across it 0.73 each on average. These counts move charge from anions to cations, so they compare only between sites with like neighbours, and to about 0.03 electron. In our tests such counts followed large changes of a gradient, but not always those of about 10%.", "Where the asymmetry is near 1, Vzz's sign and axis say little."]}, "run_times": {"this_property": ["Our DFT code, r²SCAN single point with electric field gradients (60 atoms, 32 k-points): 48 s on 16 vCPUs (AMD EPYC).", "Our DFT code, r²SCAN single point (60 atoms, 32 k-points): 3.0 min on 16 vCPUs (Intel Xeon).", "Together these used 61 vCPU-minutes."]}}